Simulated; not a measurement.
{"title": "K dissolved in Al₃Sc", "series": ["Guests in Al₃Sc, on the Al site", "Guests in Al₃Sc, on the Sc site", "K in intermetallic compounds, on a host atom's site"], "method": "Plane-wave PAW DFT in our DFT code, in a neutral periodic cell of the ideal crystal, of fixed size, at 0 K, with no zero-point energy or spin–orbit coupling. The learned potential PET-OMat-S 1.0 proposed starting structures, and gives none of the values. r²SCAN relaxed them with quicker settings: a 2×2×2 k-mesh, a smearing of 0.2 eV, coarser grids, larger cores for a host's late metals, and plane waves that fade out around 390 eV. r²SCAN's energies are single points at those structures, on a 6×6×6 mesh (interpolated from a coarser one) with that cutoff at 390 eV and a search for lower electronic and magnetic states, and are extrapolated from a smearing of 0.1 eV to none. PBEsol, RPBE and optB86b-vdW gave single points on the coarse mesh, with spin only where r²SCAN has moments and with those structures stretched to each one's own lattice, and take r²SCAN's correction for the mesh.", "definitions": "A solution energy is that of putting one guest atom in the crystal, and is positive where that costs energy. The guest comes from body-centred cubic K. A removed host atom goes to a reservoir at either of two limits. Each is where the host meets that pure element (face-centred cubic Al; hexagonal close-packed Sc) or, if that comes first, where the other element's vacancies cost nothing. Each method has its own limits, which are named as in r²SCAN. These are outer bounds, which ignore antisites, the host's other compounds and any that the guest would form. A relaxation volume is by how much the defect would swell a free crystal, from the cell's pressure. The strain energy is roughly what that swelling would take off the solution energy, and hasn't been taken off. A route's highest saddle includes the making of any vacancy, and so is its activation energy in equilibrium, along its easiest direction. Routes and sites that aren't listed aren't compared, and may be lower.", "known_errors": "These solution energies haven't been checked against measurements. In compounds, activation energies were on average 51% off the measured ones, and 9 of 10 were too high. That misses our mark for the values. In tests, a final mesh 1.6 times as dense moved 9 solution energies by 0.03 eV on average (0.9% of their size, and 0.06 eV at most). Cells of twice the size moved 15 solution energies by 0.05 eV on average (1.4% of their size, and 0.19 eV at most). VASP in our DFT code's place moved 9 solution energies by 0.01 eV on average (0.3% of their size, and 0.03 eV at most).", "host": {"name": "Al₃Sc", "structure": "Cu₃Au type", "space_group": "Pm-3m (221)", "r²SCAN lattice constants, Å": [4.087, 4.087, 4.087], "r²SCAN bulk modulus, GPa": 94, "supercell": "108 sites, at least 12.26 Å from their images", "formation energy, eV per atom": {"r²SCAN": -0.49, "PBEsol": -0.47, "RPBE": -0.44, "optB86b-vdW": -0.48}, "r²SCAN mean Bader charges, e": {"Al": -0.42, "Sc": 1.25}, "r²SCAN chemical potentials, in eV from the pure elements'": {"Al-rich": {"Al": 0.0, "Sc": -1.97}, "Sc-rich": {"Al": -0.66, "Sc": 0.0}}}, "sites": {"on the Al site": {"solution energy, eV": {"against pure Al": {"r²SCAN": 4.33, "PBEsol": 4.12, "RPBE": 4.22, "optB86b-vdW": 3.93}, "Al-rich": {"r²SCAN": 4.33, "PBEsol": 4.12, "RPBE": 4.22, "optB86b-vdW": 3.93}, "Sc-rich": {"r²SCAN": 3.67, "PBEsol": 3.49, "RPBE": 3.64, "optB86b-vdW": 3.29}}, "agreement": "r²SCAN, PBEsol, RPBE and optB86b-vdW put its value against pure Al from 3.93 to 4.33 eV, a spread of 9% of r²SCAN's value.", "in r²SCAN": {"guest's nearest atoms' distances, Å": {"Sc": [3.0, 3.0, 3.0, 3.0], "Al": [3.02, 3.02, 3.02, 3.02, 3.03, 3.03, 3.03, 3.03]}, "guest's Bader charge, e": 0.47, "guest's Bader volume, Å³": 15.1, "guest's moment, μB": 0.0, "relaxation volume, Å³": 21.6, "those distances in the perfect crystal, Å": {"Al": [2.89, 2.89, 2.89, 2.89, 2.89, 2.89, 2.89, 2.89], "Sc": [2.89, 2.89, 2.89, 2.89]}, "guest's distance from the site, Å": 0.01, "largest move of a host atom, Å": 0.15, "strain energy of the fixed cell, eV": 0.07, "atoms around the guest (x y z from it, Å)": "Sc -2.12 -2.12 0.00; Sc 2.12 -2.12 -0.01; Sc -2.12 2.12 -0.01; Sc 2.12 2.12 0.00; Al -2.17 0.00 2.10; Al 0.00 -2.17 2.10; Al 0.00 2.17 2.10; Al 2.17 0.00 2.10; Al 0.00 -2.17 -2.11; Al -2.17 0.00 -2.11; Al 2.17 0.00 -2.11; Al 0.00 2.17 -2.11"}}, "on the Sc site": {"solution energy, eV": {"against pure Sc": {"r²SCAN": 4.21, "PBEsol": 3.86, "RPBE": 4.04, "optB86b-vdW": 3.71}, "Al-rich": {"r²SCAN": 2.24, "PBEsol": 1.96, "RPBE": 2.29, "optB86b-vdW": 1.79}, "Sc-rich": {"r²SCAN": 4.21, "PBEsol": 3.86, "RPBE": 4.04, "optB86b-vdW": 3.71}}, "agreement": "r²SCAN, PBEsol, RPBE and optB86b-vdW put its value against pure Sc from 3.71 to 4.21 eV, a spread of 12% of r²SCAN's value.", "in r²SCAN": {"guest's nearest atoms' distances, Å": {"Al": [2.95, 2.95, 2.95, 2.95, 2.95, 2.95, 2.95, 2.95, 2.95, 2.95, 2.95, 2.95]}, "guest's Bader charge, e": 0.44, "guest's Bader volume, Å³": 14.3, "guest's moment, μB": 0.0, "relaxation volume, Å³": 13.8, "those distances in the perfect crystal, Å": {"Al": [2.89, 2.89, 2.89, 2.89, 2.89, 2.89, 2.89, 2.89, 2.89, 2.89, 2.89, 2.89]}, "guest's distance from the site, Å": 0.0, "largest move of a host atom, Å": 0.06, "strain energy of the fixed cell, eV": 0.03, "atoms around the guest (x y z from it, Å)": "Al -2.08 -2.08 0.00; Al 2.09 -2.08 0.00; Al 0.00 -2.08 2.09; Al 0.00 -2.09 -2.09; Al -2.09 0.00 2.09; Al 2.09 0.00 2.09; Al -2.09 0.00 -2.09; Al -2.09 2.09 0.00; Al 2.09 0.00 -2.09; Al 0.00 2.09 2.09; Al 0.00 2.09 -2.09; Al 2.09 2.09 0.00"}}}, "compared": {"Al-rich": {"lowest of these sites": {"r²SCAN": "Sc site", "PBEsol": "Sc site", "RPBE": "Sc site", "optB86b-vdW": "Sc site"}, "each route's highest saddle over the guest on its lowest site, eV": {"by Al vacancies": {"r²SCAN": 4.51, "PBEsol": 4.53, "RPBE": 4.05, "optB86b-vdW": 4.35}}}, "Sc-rich": {"lowest of these sites": {"r²SCAN": "Al site", "PBEsol": "Al site", "RPBE": "Al site", "optB86b-vdW": "Al site"}, "each route's highest saddle over the guest on its lowest site, or in a pair with a vacancy where that lies lower, eV": {"by Al vacancies": {"r²SCAN": 1.92, "PBEsol": 1.74, "RPBE": 1.65, "optB86b-vdW": 1.64}}, "such a pair's depth under the lowest site, with its vacancy paid for and with no clusters, eV": {"on Al sites": {"r²SCAN": 0.15, "PBEsol": -0.01, "RPBE": 0.11, "optB86b-vdW": 0.06}}}}, "run_times": ["r²SCAN relaxation of the perfect supercell, in our DFT code (108 atoms): 33 s on 16 vCPUs (AMD EPYC).", "r²SCAN single points at the full cutoff, on the fine mesh with a search for lower electronic states, and on the coarse mesh, in our DFT code (108 atoms): 453 s on 16 vCPUs (AMD EPYC).", "single points in PBEsol, RPBE, optB86b-vdW, in our DFT code (108 atoms): 71 s on 8 vCPUs (AMD EPYC).", "relaxations of a reference crystal or molecule in each functional, in our DFT code, 8 runs (1 to 4 atoms): 5 to 22 s each on 8 vCPUs (AMD EPYC, Intel Xeon).", "a search for single sites' forms with the learned potential PET-OMat-S 1.0, which only proposes structures, 2 runs (108 atoms): 38 to 53 s each on 4 vCPUs (AMD EPYC).", "r²SCAN relaxations of one site, in our DFT code, 2 runs (108 atoms): 41 to 61 s each on 8 vCPUs (AMD EPYC 9755).", "r²SCAN single points at the full cutoff, on the fine mesh with a search for lower electronic states, and on the coarse mesh, in our DFT code, 2 runs (108 atoms): 22 to 24 s each on one H100.", "single points in PBEsol, RPBE, optB86b-vdW, in our DFT code, 2 runs (108 atoms): 10 to 12 s each on one H100."]}